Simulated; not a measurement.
{"formula": "Na2TlVBr6", "space_group": "P1", "property": "magnetic ground state among collinear orders", "method": {"name": "r²SCAN+U+rVV10 (U = 1 eV on V)", "program": "dft", "known_error": "On oxides and halides with a U in our tests, it told rightly whether a magnet has a net moment or is an antiferromagnet in 158 of 184, missed measured ordered moments by 0.3 μB on average, and gave an order to 10 of 11 that really have none. Its competing phases and elements may have used any of our builds. Put on one zero, their energies agreed within 0.13 meV per atom in nine of ten, but about one magnetic run in fifty ended in another state."}, "notes": ["The moments are spins alone, and a site's is that within a sphere whose radius is about 0.4 of its atom's shortest bond.", "The values with spin–orbit coupling rest on a further run, with no atom moved and the spins started along c. All the others leave it out.", "In our tests on five chlorides and bromides, the gap in r²SCAN with a U was up to 1.5 eV too narrow.", "With a U, an order of the d orbitals can distort a crystal far more than it really does."], "caution": "Some of these results are doubtful; see the notes after them.", "values": {"magnetic_order": "ferromagnetic", "kind_of_order_is_decided_in_this_method": false, "net_moment_μB_per_formula_unit": 2.0, "magnetisation_T": 0.078, "site_moments_μB": {"V": 1.87}, "with_spin_orbit": {"sizes_of_spin_moments_μB": {"V": 1.87}, "net_spin_moment_μB_per_formula_unit": 2.0}, "without_it_on_the_same_k_points": {"sizes_of_spin_moments_μB": {"V": 1.87}, "net_spin_moment_μB_per_formula_unit": 2.0}, "list_of_orders": [{"order": "parallel spins", "energy_meV_per_magnetic_atom": 0}, {"order": "spins opposed in none of the V–V pairs at 7.18 Å, all at 7.23 Å and none at 7.80 Å", "energy_meV_per_magnetic_atom": 0.1}, {"order": "spins opposed in none of the V–V pairs at 7.18 Å, all at 7.23 Å and all at 7.80 Å", "energy_meV_per_magnetic_atom": 0.2}, {"order": "spins opposed in all of the V–V pairs at 7.18 Å, none at 7.23 Å and none at 7.80 Å", "energy_meV_per_magnetic_atom": 0.2}]}, "structure": {"cell": {"a": 7.179, "b": 7.225, "c": 7.795, "alpha": 62.69, "beta": 62.83, "gamma": 60.4}, "sites": [["Na", "1a", 0, 0, 0], ["Na", "1a", 0.4772, 0.476, 0.5666], ["Tl", "1a", 0.1866, 0.1824, 0.4405], ["V", "1a", 0.6682, 0.6663, 0.9964], ["Br", "1a", 0.0389, 0.7338, 0.7799], ["Br", "1a", 0.2882, 0.6246, 0.231], ["Br", "1a", 0.4505, 0.0318, 0.777], ["Br", "1a", 0.628, 0.8492, 0.2315], ["Br", "1a", 0.744, 0.446, 0.7746], ["Br", "1a", 0.846, 0.2875, 0.2336]], "relaxed_in": "r²SCAN+U+rVV10 (U = 1 eV on V)", "starting_structure": "a calculated one from the Alexandria database"}, "ground_state": {"method": "r²SCAN+U+rVV10", "program": "dft", "energy_above_hull_meV_per_atom": 55}, "notes_on_the_results": {"notes": ["By their coarse meshes of k-points, the list's energies can be several meV off.", "The crystal's relaxation began in space group R3 with 10 atoms in the primitive cell, and didn't keep that symmetry.", "The magnetic order is undecided, since the lowest states are too close to rank with confidence. One of them has opposed spins and no net moment, and the values are for another. The spins lie 7.2 Å or more apart and hardly couple, so they would be paramagnetic at all but the lowest temperatures.", "This is the lowest state found from nine collinear starts. The list's distances and energies, per V, are from rougher runs with fewer k-points, on the structure relaxed from parallel spins. With the full k-points, and relaxed only where that promised a gain, the best other state lies 0.1 meV per V higher. The gap depends on the order: in r²SCAN+U+rVV10 and on the same k-points, another state, with opposed spins and no net moment, has a gap that is 0.09 eV wider. The list leaves out further states, from +0.3 up.", "The electrons with a U may settle in several states, and this is the lowest that a search found in this cell. The orbitals with a U have less symmetry than the starting structure, and the atoms were free to follow. A run that starts from free atoms' orbitals, with high parallel spins, ends instead in a metal. That lies 42 meV per atom above the lowest state that a search of the orbitals finds, with both on a starting guess that a learned potential had relaxed and DFT hadn't."]}}